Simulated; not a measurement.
{"formula": "Rb2KAg3Bi2", "space_group": "R-3m", "property": "effective masses", "method": {"name": "r²SCAN+rVV10 without spin–orbit coupling or phonons, as the bare bands' conductivity masses, averaged over each edge's carriers at 300 K", "program": "The DFT code and BoltzTraP2 26.3.1", "known_error": "Without spin–orbit coupling, masses in compounds of Tl, Pb, Bi, Po or At can be far off, and in our tests on two lead chalcogenides were about four times the measured ones or more."}, "notes": ["A carrier's mass is the harmonic mean over directions.", "The distance to the next band is the least at one k-point, among the states within 0.1 eV of the edge.", "Spin–orbit coupling on its heavy atoms can change the masses markedly.", "Coordinates of k are in the reciprocal axes of the conventional cell.", "The remaining notes are on the crystal's structure and ground state.", "The gap in r²SCAN+rVV10 is typically 20 to 30% too narrow, by our tests.", "With spin–orbit coupling a gap in r²SCAN+rVV10 is usually too narrow, so it needn't be nearer the real one than the gap without."], "values": {"electron_mass_mₑ": 0.3, "electron_masses_by_direction_mₑ": {"in the ab plane": 0.21, "along c": 3.3}, "electron_density_of_states_mass_mₑ": 0.51, "effective_density_of_conduction_states_at_300_K_per_cm3": 9e+18, "conduction_bottom_at": "zone-boundary point k = (0, 0, 1.5)", "distance_to_the_next_conduction_band_eV": 0.4, "hole_mass_mₑ": 0.89, "hole_masses_by_direction_mₑ": {"in the ab plane": 1.1, "along c": 0.62}, "hole_density_of_states_mass_mₑ": 4.9, "effective_density_of_valence_states_at_300_K_per_cm3": 2.7e+20, "valence_top_at": "near k = (0.25, 0.25, 1.5)", "distance_to_the_next_valence_band_eV": 0.02}, "structure": {"cell": {"a": 6.319, "c": 23.05}, "sites": [["Rb", "6c", 0, 0, 0.4162], ["K", "3a", 0, 0, 0], ["Ag", "9d", 0.5, 0, 0.5], ["Bi", "6c", 0, 0, 0.2587]], "relaxed_in": "r²SCAN+rVV10", "starting_structure": "a calculated one from the Open Quantum Materials Database"}, "ground_state": {"method": "r²SCAN+rVV10", "program": "dft", "energy_above_hull_meV_per_atom": 29, "magnetic_order": "none"}, "notes_on_the_results": {"notes": ["The valence band comes within 0.02 eV of its top at a point near k = (0.19, 0.38, 1.07) too."]}, "run_times": {"this_property": ["r²SCAN+rVV10 single point with band energies, 2 runs (8 atoms, 49 k-points): 8 s (bands at 1 k-point) and 17 s (bands at 32 k-points) on 4 vCPUs (Intel Xeon).", "r²SCAN+rVV10 single point with band energies, 5 runs (8 atoms, 49 k-points): from 12 s (bands at 253 k-points) to 17 s (bands at 320 k-points) on 16 vCPUs (Intel Xeon), summing to 76 s.", "BoltzTraP2, band interpolation and Boltzmann transport (8 atoms, 5 bands, 717 irreducible k-points): 18 s on 4 vCPUs (AMD EPYC).", "Together these used 23 vCPU-minutes."]}}